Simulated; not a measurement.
{"formula": "Ni2GeTe", "space_group": "Pmmn", "property": "relaxed structure and formation energy", "method": {"name": "r²SCAN", "program": "dft", "known_error": "On compounds other than oxides and halides in our tests, it missed measured formation enthalpies by 0.06 eV per atom and volumes by 1.6% on average. Its competing phases and elements may have used any of our builds. Put on one zero, their energies agreed within 0.13 meV per atom in nine of ten, but about one magnetic run in fifty ended in another state."}, "notes": ["The values with spin–orbit coupling rest on a further run, with no atom moved. All the others leave it out.", "The hull is built from a list of measured and predicted phases of these elements, in the same method. Most of those were relaxed by a learned potential and then loosely by DFT, which in a few left the potential's cell as it was.", "In our tests the cohesive energies of 22 transition metals missed by 0.4 eV per atom on average, and a compound carries its elements' errors in proportion.", "The states at the Fermi level are averaged over about 0.1 eV.", "The formation energy is relative to ferromagnetic fcc Ni, diamond Ge and trigonal Te.", "Our list of phases has no other structure of this formula, so none was compared."], "values": {"formation_energy_eV_per_atom": -0.168, "energy_above_hull_meV_per_atom": 85, "cohesive_energy_eV_per_atom": 4.03, "band_gap_eV": 0.0, "states_at_fermi_level_per_eV_per_atom": 0.48, "unenhanced_sommerfeld_coefficient_mJ_per_K2_per_mol_of_atoms": 1.13, "density_g_per_cm3": 8.29, "volume_Å3_per_atom": 15.9, "magnetic_order": "none", "formation_energy_with_spin_orbit_eV_per_atom": -0.164, "band_gap_with_spin_orbit_eV": 0.0, "states_at_fermi_level_with_spin_orbit_per_eV_per_atom": 0.48, "dimensions_of_bonding": 3, "is_polar": false, "nearest_neighbours_Å": {"Ni–Ge": 2.41, "Ni–Te": 2.57}, "neighbours": {"Ni": "3 Ge (1 at 2.41 and 2 at 2.48 Å), 2 Ni at 2.46 and 2.60 Å and 3 Te (2 at 2.57 and 1 at 2.71 Å)", "Ge": "6 Ni (2 at 2.41 and 4 at 2.48 Å)", "Te": "6 Ni (4 at 2.57 and 2 at 2.71 Å)"}, "shortest_distances_of_other_pairs_Å": {"Ge–Ge": 3.35}, "lowest_mixture_of_other_formulas": [{"formula": "Ni3GeTe2", "space_group": "P6_3/mmc", "share_of_atoms": 0.75, "formation_energy_eV_per_atom": -0.25, "structure_is_from": "OQMD"}, {"formula": "NiGe", "space_group": "Pnma", "share_of_atoms": 0.25, "formation_energy_eV_per_atom": -0.263, "structure_is_from": "the Materials Project"}], "energy_above_that_mixture_meV_per_atom": 85}, "structure": {"origin_choice": 2, "cell": {"a": 3.845, "b": 5.068, "c": 6.527}, "sites": [["Ni", "4e", 0.25, 0.507, 0.2302], ["Ge", "2a", 0.25, 0.25, 0.9195], ["Te", "2b", 0.25, 0.75, 0.5995]], "relaxed_in": "r²SCAN", "before_relaxation": {"source": "a calculated one from the Open Quantum Materials Database", "space_group": "P2_1/m", "cell": {"a": 5.122, "b": 3.859, "c": 6.595, "beta": 91.98}, "sites": [["Ni", "2e", 0.0057, 0.25, 0.2997], ["Ni", "2e", 0.4923, 0.25, 0.2535], ["Ge", "2e", 0.7188, 0.25, 0.5831], ["Te", "2e", 0.241, 0.25, 0.8987]]}}, "notes_on_the_results": {"notes": ["DFT reaches this structure both by itself and after a learned potential has taken the relaxation's first steps. No distortion of lower symmetry was looked for, except any that an order of spins or orbitals brings, so the crystal may be unstable against one.", "The crystal's relaxation began in space group P2_1/m with 8 atoms in the primitive cell, and ended within 0.03 Å of the higher symmetry of space group Pmmn.", "Through its 3 Te, Ni shares edges with 3 Ni, and corners with 9 Ni (Ni–Te–Ni 54 to 129°). That count leaves out Ge.", "No lower state came from starting with parallel or opposed spins."]}, "run_times": {"relaxation_and_ground_state": ["The learned potential PET-OMat, first guess at the structure, which DFT may not use (8 atoms): 13 s on 4 vCPUs (AMD EPYC).", "r²SCAN single point, 9 runs (8 atoms): from 9 s (240 k-points, light settings) to 32 s (240 k-points, spin-polarised, light settings) on 4 vCPUs (AMD EPYC), summing to 2.9 min.", "r²SCAN single point, 2 runs (16 atoms, 120 k-points, spin-polarised, light settings): 11 to 15 s each on 16 vCPUs (AMD EPYC).", "r²SCAN relaxation, 3 runs (8 atoms): from 14 s (320 k-points, 7 steps) to 19 s (700 k-points, 6 steps) on 16 vCPUs (AMD EPYC), summing to 49 s.", "r²SCAN relaxation (8 atoms, 120 k-points, 5 steps): 14 s on 4 vCPUs (AMD EPYC).", "r²SCAN single point with band energies (8 atoms, 320 k-points, bands at 452 k-points): 15 s on 16 vCPUs (AMD EPYC).", "r²SCAN single point with density of states (8 atoms, 144 k-points, 1,152-point k-mesh for the density of states): 9 s on 16 vCPUs (AMD EPYC).", "r²SCAN+SOC single point with density of states (8 atoms, 144 k-points, 1,152-point k-mesh for the density of states): 37 s on 16 vCPUs (AMD EPYC).", "Together these used 49 vCPU-minutes."]}}